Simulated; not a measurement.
{"formula": "Ca2ScF7", "space_group": "P2_1/c", "property": "band gap", "method": {"name": "HSE06, without phonons or spin–orbit coupling, but for the values that name the coupling", "program": "dft"}, "notes": ["Coordinates of k are in the reciprocal axes of the conventional cell."], "structure": {"cell": {"a": 5.235, "b": 11.656, "c": 7.903, "beta": 90.52}, "sites": [["Ca", "4e", 0.2306, 0.0623, 0.324], ["Ca", "4e", 0.2319, 0.721, 0.4458], ["Sc", "4e", 0.2785, 0.1267, 0.7852], ["F", "4e", 0.0043, 0.2425, 0.307], ["F", "4e", 0.0076, 0.1042, 0.5838], ["F", "4e", 0.1891, 0.5413, 0.2953], ["F", "4e", 0.2088, 0.1429, 0.0365], ["F", "4e", 0.363, 0.5741, 0.6276], ["F", "4e", 0.4958, 0.2241, 0.2927], ["F", "4e", 0.4942, 0.1039, 0.5695]], "relaxed_in": "r²SCAN", "starting_structure": "a guess, made by putting other elements into another crystal's structure, and relaxing or resizing it with learned potentials"}, "values": {"band_gap_eV": 9.05, "gap_type": "indirect", "valence_top_at": "zone-boundary point k = (0, 0.5, 0.5)", "conduction_bottom_at": "zone-boundary point k = (0.5, 0, 0)", "least_direct_gap_eV": 9.09, "least_direct_gap_at": "Γ", "band_gap_with_spin_orbit_eV": 9.05}, "ground_state": {"method": "r²SCAN", "program": "dft", "energy_above_hull_meV_per_atom": 7, "band_gap_eV": 7.2, "magnetic_order": "none"}, "notes_on_the_results": {"notes": ["Spin–orbit coupling doesn't change the gap in r²SCAN on this structure, and so is taken not to change HSE06's."], "on_the_method": {"known_error": "In our tests on 19 halides to which it gave over 6 eV, HSE06 was 2 eV narrower than the measured gap on average."}}, "run_times": {"this_property": ["HSE06 single point with band energies (40 atoms, 12 k-points, bands at 5 k-points): 38 s on 16 vCPUs (AMD EPYC).", "r²SCAN+SOC single point with band energies (40 atoms, 24 k-points, with a search for the band edges over many further k-points): 38 s on 16 vCPUs (AMD EPYC).", "Together these used 20 vCPU-minutes.", "Of these, the runs added for a study of the band edges with spin–orbit coupling (methods run: r²SCAN+SOC) used 10 vCPU-minutes.", "A calculation may also rest on runs that weren't added for it."]}}